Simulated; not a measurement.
{"formula": "Mn2Co2Ir2GaSi", "space_group": "P-4m2", "property": "magnetic ground state among collinear orders", "method": {"name": "r²SCAN", "program": "dft", "known_error": "On metals of V to Ni other than oxides and halides in our tests, it told rightly whether a magnet has a net moment or is an antiferromagnet in 82 of 96, made strong magnets' net moments 14% too large on average, and gave moments to 13 of 22 that have no magnetic order. Its competing phases and elements may have used any of our builds. Put on one zero, their energies agreed within 0.13 meV per atom in nine of ten, but about one magnetic run in fifty ended in another state."}, "notes": ["The moments are spins alone, and a site's is that within a sphere whose radius is about 0.4 of its atom's shortest bond.", "A label such as Mn1 counts that element's sites, in the structure's order.", "The values with spin–orbit coupling rest on a further run, with no atom moved and the spins started along c. All the others leave it out.", "The polarisation is averaged over about 0.1 eV.", "Moments that are too large can reverse the polarisation's sign, as they do in iron.", "r²SCAN puts the magnetic metals Cr, Fe and Co too low in energy beside many of their compounds, so one that has been made can seem unstable, most of all where that element is among its competing phases.", "In our tests r²SCAN made most magnetic metals' net moments too large, a few by over half. A weak moment can be several times too large, and even a large one may not be real."], "caution": "Some of these results are doubtful; see the notes after them.", "structure": {"cell": {"a": 4.135, "c": 5.887}, "sites": [["Mn", "1a", 0, 0, 0], ["Mn", "1c", 0.5, 0.5, 0.5], ["Co", "2g", 0, 0.5, 0.2562], ["Ir", "2g", 0, 0.5, 0.7377], ["Ga", "1b", 0.5, 0.5, 0], ["Si", "1d", 0, 0, 0.5]], "relaxed_in": "r²SCAN", "starting_structure": "a calculated one from the Open Quantum Materials Database"}, "values": {"magnetic_order": "ferromagnetic", "kind_of_order_is_decided_in_this_method": true, "net_moment_μB_per_formula_unit": 9.15, "magnetisation_T": 1.06, "site_moments_μB": {"Mn1": 3.45, "Mn2": 3.16, "Co": 1.35, "Ir": 0.13, "Ga": -0.05, "Si": -0.04}, "spin_polarisation_at_fermi_level_percent": 69, "with_spin_orbit": {"sizes_of_spin_moments_μB": {"Mn": {"from": 3.15, "to": 3.45}, "Co": 1.35}, "net_spin_moment_μB_per_formula_unit": 9.14}, "without_it_on_the_same_k_points": {"sizes_of_spin_moments_μB": {"Mn": {"from": 3.16, "to": 3.45}, "Co": 1.35}, "net_spin_moment_μB_per_formula_unit": 9.14}, "list_of_orders": [{"order": "parallel spins", "energy_meV_per_magnetic_atom": 0}, {"order": "spins opposed in half of the Co–Mn2 pairs at 2.52 Å, all of the Co–Mn1 pairs at 4.84 Å and all of the Mn1–Mn1 pairs at 5.89 Å", "energy_meV_per_magnetic_atom": 89}, {"order": "spins opposed in 1/4 of the Co–Mn2 pairs at 2.52 Å, 1/4 of the Co–Mn1 pairs at 4.84 Å and none of the Mn1–Mn1 pairs at 5.89 Å", "energy_meV_per_magnetic_atom": 102}, {"order": "spins opposed in all of the Co–Mn2 pairs at 2.52 Å, none of the Co–Mn1 pairs at 4.84 Å and none of the Mn1–Mn1 pairs at 5.89 Å", "energy_meV_per_magnetic_atom": 166}]}, "ground_state": {"method": "r²SCAN", "program": "dft", "energy_above_hull_meV_per_atom": 1}, "notes_on_the_results": {"notes": ["By their coarse meshes of k-points, the list's energies can be several meV off.", "This is the lowest state found from 11 collinear starts. The list's distances and energies, per Mn or Co atom, are from rougher runs with fewer k-points, on the structure relaxed from parallel spins. With the two compared states relaxed and with the full k-points, the best other state of short period (spins opposed in 1/4 of the Co–Mn2 pairs at 2.52 Å, 3/4 of Co–Mn1 at 4.84 Å and all of Mn1–Mn1 at 5.89 Å) lies 95 meV per Mn or Co atom higher. An order that turns over less often, as with two layers up and two down, or unevenly, as with one spin in four, lies closer to parallel spins, at +89 meV per Mn or Co atom with the full k-points, but isn't counted as the best other state. The list leaves out further states, from +107 up."]}}